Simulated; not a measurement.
{"formula": "Ca2Ru3O8", "space_group": "C2/m", "property": "effective masses", "method": {"name": "r²SCAN without spin–orbit coupling or phonons, as the bare bands' conductivity masses, averaged over each edge's carriers at 300 K", "program": "The DFT code and BoltzTraP2 26.3.1"}, "notes": ["A carrier's mass is the harmonic mean over directions.", "The distance to the next band is the least at one k-point, among the states within 0.1 eV of the edge.", "The masses are averaged over magnetic domains.", "The moments are held in their order, which a real crystal may have lost at 300 K. Another order, even of nearly the same energy, can halve or double a heavy mass.", "Values are capped at 50 mₑ. A heavier mass is only rough, and the interpolation's noise can make it far too light.", "The remaining notes are on the crystal's structure and ground state.", "r²SCAN can choose the wrong magnetic order, or give one to a crystal that really has none."], "caution": "Some of these results are doubtful; see the notes after them.", "values": {"electron_mass_mₑ": 5.3, "electron_masses_by_direction_mₑ": {"at 8° from c": 2.4, "at 8° from the normal to the bc plane": 9.5, "along b": 22}, "electron_density_of_states_mass_mₑ": 7.6, "effective_density_of_conduction_states_at_300_K_per_cm3": 5.3e+20, "distance_to_the_next_conduction_band_of_its_spin_eV": 0.09, "hole_mass_mₑ": 6.7, "hole_masses_by_direction_mₑ": {"along b": 3.5, "at 4° from c": 6.8, "at 4° from the normal to the bc plane": "over 50"}, "hole_density_of_states_mass_mₑ": 14, "effective_density_of_valence_states_at_300_K_per_cm3": 1.4e+21, "distance_to_the_next_valence_band_of_its_spin_eV": 0.02}, "structure": {"cell": {"a": 11.111, "b": 6.292, "c": 5.068, "beta": 110.22}, "sites": [["Ca", "4i", 0.2776, 0, 0.8402], ["Ru", "2a", 0, 0, 0], ["Ru", "4h", 0, 0.258, 0.5], ["O", "4i", 0.0982, 0, 0.4168], ["O", "4i", 0.4013, 0, 0.5588], ["O", "8j", 0.1086, 0.2183, 0.9]], "relaxed_in": "r²SCAN", "starting_structure": "a calculated one from the Open Quantum Materials Database"}, "ground_state": {"method": "r²SCAN", "program": "dft", "energy_above_hull_meV_per_atom": 35, "magnetic_order": "antiferromagnetic"}, "notes_on_the_results": {"notes": ["Holes: 3.51 mₑ along b, 6.82 at 4° from c and 64 at 4° from the normal to the bc plane, with a harmonic mean of 6.71. Their density-of-states mass, with all bands and valleys, is 14.4 mₑ. At the edge's own wavevector, the next band of its spin lies 0.14 eV lower. Among the states within 0.1 eV of the edge, that vertical distance falls to about 0.02 eV.", "The gap of these bands, 0.37 eV, is well under HSE06's, 1.77, but HSE06 can overstate the gaps of such compounds, so either may be the nearer.", "The real crystal may be a metal, without these band edges.", "The magnetic cell is twice as large as the crystal's primitive cell. That folds the bands, so the next band can be the same one, brought from another wavevector.", "The remaining notes are on the crystal's structure and ground state.", "The crystal's relaxation began in space group P1 with 13 atoms in the primitive cell, and ended within 0.03 Å of the higher symmetry of space group C2/m.", "Without a U, the gap in r²SCAN of a compound with moments on an open d shell can be several times too narrow.", "The ground state leaves out spin–orbit coupling, which is strong on Ru, and can change or remove the moments, and with them the order and any gap."], "on_the_method": {"known_error": "We have no test on magnets or on bands as narrow as its electrons' and holes', whose masses depend strongly on the functional, and whose real carriers often hop as small polarons."}}, "run_times": {"this_property": ["r²SCAN single point with band energies, 6 runs (26 atoms, 140 k-points, spin-polarised): from 25 s (bands at 1 k-point) to 3.1 min (bands at 305 k-points) on 16 vCPUs (AMD EPYC), summing to 8.8 min.", "BoltzTraP2, band interpolation and Boltzmann transport (26 atoms, 12 bands, 620 irreducible k-points): 9 s on 4 vCPUs (AMD EPYC).", "Together these used 2.3 vCPU-hours."]}}